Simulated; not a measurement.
{"title": "Na dissolved in HfC", "series": ["Guests in HfC, between the sites", "Guests in HfC, on the Hf site", "Na in conducting carbides, between the sites", "Na in conducting carbides, on a metal's site"], "method": "Plane-wave PAW DFT in our DFT code, in a neutral periodic cell of the ideal crystal, of fixed size, at 0 K, with no zero-point energy or spin–orbit coupling. The learned potentials PET-MAD-S 1.6 and PET-OMat-S 1.0 proposed starting structures, and give none of the values. r²SCAN relaxed them with quicker settings: a 2×2×2 k-mesh, a smearing of 0.2 eV, coarser grids, larger cores for a host's late metals, and plane waves that fade out around 390 eV. r²SCAN's energies are single points at those structures, on a 5×5×5 mesh (interpolated from a coarser one) with that cutoff at 390 eV and a search for lower electronic and magnetic states, and are extrapolated from a smearing of 0.1 eV to none. PBEsol, RPBE and optB86b-vdW gave single points on the coarse mesh, with spin only where r²SCAN has moments and with those structures stretched to each one's own lattice, and take r²SCAN's correction for the mesh.", "definitions": "A solution energy is that of putting one guest atom in the crystal, and is positive where that costs energy. The guest comes from body-centred cubic Na. A removed host atom goes to a reservoir at either of two limits. Each is where the host meets that pure element (hexagonal close-packed Hf; diamond) or, if that comes first, where the other element's vacancies cost nothing. Each method has its own limits, which are named as in r²SCAN. These are outer bounds, which ignore antisites, the host's other compounds and any that the guest would form. A relaxation volume is by how much the defect would swell a free crystal, from the cell's pressure. The strain energy is roughly what that swelling would take off the solution energy, and hasn't been taken off. A route's highest saddle includes the making of any vacancy, and so is its activation energy in equilibrium, along its easiest direction. Routes and sites that aren't listed aren't compared, and may be lower.", "known_errors": "These solution energies haven't been checked against measurements. Interstitials' barriers in compounds haven't been checked against measurements. In compounds, activation energies were on average 51% off the measured ones, and 9 of 10 were too high. That misses our mark for the values. In tests, a final mesh 1.6 times as dense moved 9 solution energies by 0.03 eV on average (0.9% of their size, and 0.06 eV at most). Cells of twice the size moved 15 solution energies by 0.05 eV on average (1.4% of their size, and 0.19 eV at most). VASP in our DFT code's place moved 9 solution energies by 0.01 eV on average (0.3% of their size, and 0.03 eV at most).", "doubts": ["Some of these results are doubtful; see the notes after them."], "host": {"name": "HfC", "structure": "rock salt", "space_group": "Fm-3m (225)", "r²SCAN lattice constants, Å": [4.641, 4.641, 4.641], "r²SCAN bulk modulus, GPa": 245, "supercell": "128 sites, at least 13.13 Å from their images", "formation energy, eV per atom": {"r²SCAN": -1.14, "PBEsol": -1.0, "RPBE": -0.97, "optB86b-vdW": -1.05}, "r²SCAN mean Bader charges, e": {"Hf": 2.07, "C": -2.07}, "r²SCAN chemical potentials, in eV from the pure elements'": {"Hf-rich (where C vacancies cost nothing)": {"Hf": -0.84, "C": -1.44}, "C-rich": {"Hf": -2.28, "C": 0.0}}}, "sites": {"on the Hf site": {"solution energy, eV": {"against pure Hf": {"r²SCAN": 7.35, "PBEsol": 7.5, "RPBE": 7.07, "optB86b-vdW": 7.21}, "Hf-rich (where C vacancies cost nothing)": {"r²SCAN": 6.51, "PBEsol": 6.71, "RPBE": 6.24, "optB86b-vdW": 6.53}, "C-rich": {"r²SCAN": 5.07, "PBEsol": 5.49, "RPBE": 5.12, "optB86b-vdW": 5.11}}, "agreement": "r²SCAN, PBEsol, RPBE and optB86b-vdW put its value against pure Hf from 7.07 to 7.50 eV, a spread of 6% of r²SCAN's value.", "in r²SCAN": {"guest's nearest atoms' distances, Å": {"C": [2.43, 2.43, 2.43, 2.43, 2.43, 2.43]}, "guest's Bader charge, e": 0.8, "guest's Bader volume, Å³": 6.6, "guest's moment, μB": 0.0, "relaxation volume, Å³": 2.9, "those distances in the perfect crystal, Å": {"C": [2.32, 2.32, 2.32, 2.32, 2.32, 2.32]}, "guest's distance from the site, Å": 0.0, "largest move of a host atom, Å": 0.11, "strain energy of the fixed cell, eV": 0.0, "atoms around the guest (x y z from it, Å)": "C -2.43 0.00 0.00; C 0.00 0.00 2.43; C 0.00 2.43 0.00; C 0.00 -2.43 0.00; C 2.43 0.00 0.00; C 0.00 0.00 -2.43; Hf -2.30 2.30 0.00; Hf 2.30 -2.30 0.00; Hf -2.30 0.00 2.30; Hf 0.00 2.30 -2.30; Hf 0.00 -2.30 2.30; Hf 2.30 0.00 -2.30; Hf 2.30 2.30 0.00; Hf 0.00 2.30 2.30; Hf -2.30 0.00 -2.30; Hf -2.30 -2.30 0.00; Hf 2.30 0.00 2.30; Hf 0.00 -2.30 -2.30"}}, "added, as an interstitial": {"solution energy, eV": {"r²SCAN": 8.69, "PBEsol": 8.98, "RPBE": 8.94, "optB86b-vdW": 8.78}, "agreement": "r²SCAN, PBEsol, RPBE and optB86b-vdW put it from 8.69 to 8.98 eV, a spread of 3% of r²SCAN's value.", "in r²SCAN": {"form": "The guest lies off the sites, 2.01 Å from the nearest.", "guest's nearest atoms' distances, Å": {"C": [2.13, 2.13, 2.13, 2.13], "Hf": [2.28, 2.28, 2.28, 2.28]}, "guest's Bader charge, e": 0.69, "guest's Bader volume, Å³": 5.0, "guest's moment, μB": 0.0, "relaxation volume, Å³": 16.6, "atoms around the guest (x y z from it, Å)": "C -1.23 1.23 1.23; C 1.23 1.23 -1.23; C 1.23 -1.23 1.23; C -1.23 -1.23 -1.23; Hf 1.32 1.31 1.32; Hf -1.32 1.31 -1.32; Hf -1.32 -1.32 1.31; Hf 1.31 -1.32 -1.32", "strain energy of the fixed cell, eV": 0.13}}}, "compared": {"Hf-rich (where C vacancies cost nothing)": {"lowest of these sites": {"r²SCAN": "Hf site", "PBEsol": "Hf site", "RPBE": "Hf site", "optB86b-vdW": "Hf site"}, "each route's highest saddle over the guest on its lowest site, eV": {"as an interstitial": {"r²SCAN": 3.36, "PBEsol": 3.46, "RPBE": 3.77, "optB86b-vdW": 3.44}, "by Hf vacancies": {"r²SCAN": 11.08, "PBEsol": 10.94, "RPBE": 9.97, "optB86b-vdW": 11.07}}, "lowest of these routes": {"r²SCAN": "as an interstitial", "PBEsol": "as an interstitial", "RPBE": "as an interstitial", "optB86b-vdW": "as an interstitial"}}, "C-rich": {"lowest of these sites": {"r²SCAN": "Hf site", "PBEsol": "Hf site", "RPBE": "Hf site", "optB86b-vdW": "Hf site"}, "each route's highest saddle over the guest on its lowest site, eV": {"as an interstitial": {"r²SCAN": 4.8, "PBEsol": 4.68, "RPBE": 4.89, "optB86b-vdW": 4.86}, "by Hf vacancies": {"r²SCAN": 9.64, "PBEsol": 9.72, "RPBE": 8.85, "optB86b-vdW": 9.65}}, "lowest of these routes": {"r²SCAN": "as an interstitial", "PBEsol": "as an interstitial", "RPBE": "as an interstitial", "optB86b-vdW": "as an interstitial"}}}, "notes_on_the_results": {"doubts": ["The route by Hf vacancies has doubts, which its own record lists."]}, "run_times": ["r²SCAN relaxation of the perfect supercell, in our DFT code (128 atoms): 133 s on 16 vCPUs (AMD EPYC).", "r²SCAN single points at the full cutoff, on the fine mesh with a search for lower electronic states, and on the coarse mesh, in our DFT code (128 atoms): 695 s on 32 vCPUs (AMD EPYC).", "single points in PBEsol, RPBE, optB86b-vdW, in our DFT code (128 atoms): 339 s on 8 vCPUs (AMD EPYC).", "relaxations of a reference crystal or molecule in each functional, in our DFT code, 8 runs (2 to 8 atoms): 4 to 20 s each on 8 vCPUs (AMD EPYC).", "a search for single sites' forms with the learned potential PET-OMat-S 1.0, which only proposes structures (128 atoms): 89 s on 4 vCPUs (AMD EPYC).", "r²SCAN relaxations of one site, in our DFT code (128 atoms): 181 s on 8 vCPUs (Intel Xeon 6975P-C).", "r²SCAN single points at the full cutoff, on the fine mesh with a search for lower electronic states, and on the coarse mesh, in our DFT code, 3 runs (128 to 129 atoms): 35 to 49 s each on one H100.", "single points in PBEsol, RPBE, optB86b-vdW, in our DFT code, 2 runs (128 to 129 atoms): 11 to 17 s each on one H100.", "a search for forms and paths with the learned potential PET-OMat-S 1.0, which only proposes structures (129 atoms): 1,041 s on 8 vCPUs (AMD EPYC).", "a stretch of the search for the lowest path, which is many r²SCAN relaxations and elastic bands, in our DFT code (129 atoms): 79 s on one H100."]}